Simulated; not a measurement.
{"material": "amorphous Ta₆₄Al₃₆ oxide", "family": "amorphous high-κ oxides", "design": {"base": "Ta", "second": "Al", "second_percent": 36, "third": null, "third_percent": 0, "fourth": null, "fourth_percent": 0, "nitrogen": 0}, "nominal_atomic_percent": {"Al": 11.46, "O": 68.15, "Ta": 20.38}, "method": "One cell of this glass, which learned potentials quenched from the melt and DFT then relaxed. One cell's values scatter about the glass's. Springs kept the hot anions from pairing. So fast a quench leaves more disorder than a real glass has, and the composition may really crystallise or unmix. VASP then calculated the cells in r²SCAN+rVV10 at one k-point, without spin. A cell counts as relaxed if no force is over 0.15 eV/Å. A learned potential proposes how the ions follow a strain or a field, and directions in which it slides are pinned. That can leave one cell's modulus a fifth too high. The moduli are Voigt's averages, an upper bound. Neighbours are counted within 1.32 times the cation's usual distance to its three nearest anions, and their means are over the cations. The mean bond length averages each kind of bond's median. The formation energy is from the elements' crystals and molecules, whose runs had their own cutoff and k-meshes, with no correction. The electrons' responses are plain r²SCAN's. The spectrum is of independent electrons on a finer mesh, with the empty bands raised by HSE06's shift. Tauc's line is fitted where α is 30,000 to 200,000 per cm, and no gap is given where it ends well below the cells' lowest transitions. The index is at 633 nm, from ε∞ in a finite field, with that spectrum's dispersion.", "check_against_measurements": {"summary": "Against measurements on dense films and bulk glasses of oxides and oxynitrides, this method's mean error, and its root-mean-square error in a change, were: density 1% low and 5% (45 cases); Young's modulus 18% low and 21% (29 cases); index 1% high and 3% (34 cases); dielectric constant κ 3% low and 37% (76 cases); Tauc gap 13% low and 23% (31 cases, and 1 with no value). Over amorphous materials of all sorts, they were 1% high and 2% for 50 bond lengths, and 1% high and 13% for 53 coordination numbers. No formation energy or thermal conductivity was compared.", "properties": {"density": {"bar": "met", "least_change_taken_as_resolved": "12%"}, "Young's modulus": {"bar": "missed, with an error in a change of 21% (23% among films), against a bar of 11% and 64% for predicting no change", "least_change_taken_as_resolved": "26%"}, "refractive index": {"bar": "missed, with an error in a change of 4.1% among films, against a bar of 3.5% and 19% for predicting no change", "least_change_taken_as_resolved": "7%"}, "dielectric constant κ": {"bar": "missed, with an error in a change of 37% (45% among films), against a bar of 15% and 90% for predicting no change", "least_change_taken_as_resolved": "57%"}, "Tauc gap": {"bar": "missed, with an error in a change of 23%, against a bar of 9% and 39% for predicting no change", "least_change_taken_as_resolved": "26%"}, "mean bond length": {"bar": "missed, with an error in a change of 2.7% among films, against a bar of 2% and 22% for predicting no change", "least_change_taken_as_resolved": "4%"}, "mean coordination number": {"bar": "missed, with an error in a change of 13% (15% among films), against a bar of 10% and 69% for predicting no change", "least_change_taken_as_resolved": "17%"}}}, "atoms_in_the_cell": {"Al": 11, "O": 69, "Ta": 21}, "density_g_per_cm3": 6.341, "youngs_modulus_gpa": 100.611, "mean_coordination": 5.125, "mean_bond_length_angstrom": 1.909, "formation_energy_ev_per_atom": -3.08, "static_dielectric_constant": 15.035, "refractive_index": 1.971, "tauc_gap_ev": 4.811, "bulk_modulus_gpa": 80.813, "shear_modulus_gpa": 38.921, "electronic_dielectric_constant": 3.746, "hse06_gap_between_levels_at_gamma_ev": 4.78, "failures": [], "structure_from_the_learned_potential": {"cubic_cell_side_angstrom": 11.129, "positions_angstrom": {"Al": [[4.146, 10.084, 9.767], [2.385, 10.062, 5.155], [10.218, 1.58, 6.384], [1.63, 8.565, 9.509], [1.806, 3.366, 7.104], [6.509, 8.297, 9.133], [0.543, 7.502, 4.843], [8.749, 2.924, 3.657], [0.214, 5.818, 7.58], [4.683, 8.773, 6.898], [9.335, 11.097, 4.412]], "O": [[10.567, 10.981, 5.869], [8.157, 7.991, 9.533], [8.242, 2.884, 10.823], [8.011, 10.378, 5.453], [10.721, 0.119, 0.26], [2.309, 7.641, 1.659], [10.917, 2.907, 10.969], [7.995, 5.279, 1.146], [3.915, 7.133, 6.833], [7.098, 2.47, 3.229], [1.251, 0.978, 9.229], [6.703, 9.773, 2.797], [0.942, 9.652, 8.278], [2.465, 2.678, 0.087], [2.641, 4.991, 1.813], [4.45, 9.874, 1.554], [6.664, 7.858, 0.745], [9.309, 9.386, 3.516], [8.751, 1.36, 7.327], [1.982, 0.404, 1.203], [5.499, 3.135, 0.311], [3.838, 4.925, 10.281], [2.27, 4.042, 5.555], [5.517, 6.863, 9.027], [9.83, 4.986, 7.176], [0.421, 2.39, 7.004], [4.94, 2.903, 5.211], [9.416, 1.79, 4.81], [9.517, 5.486, 10.082], [8.618, 4.452, 4.551], [9.611, 3.359, 2.217], [3.643, 9.771, 8.077], [10.988, 5.475, 1.048], [0.538, 9.362, 1.85], [1.636, 4.862, 8.065], [2.815, 9.929, 3.429], [4.217, 5.455, 4.34], [5.654, 9.411, 10.253], [8.282, 10.091, 0.565], [10.696, 7.363, 8.299], [4.851, 7.738, 2.877], [9.116, 9.882, 7.854], [9.7, 7.937, 0.883], [9.638, 0.489, 2.697], [1.078, 9.021, 5.527], [10.988, 7.08, 3.305], [5.028, 0.328, 3.87], [0.985, 6.37, 6.107], [0.503, 7.834, 10.625], [2.311, 6.947, 4.225], [5.989, 1.107, 6.882], [6.267, 9.245, 7.646], [4.057, 2.745, 2.417], [5.863, 2.839, 8.925], [2.642, 7.239, 9.104], [2.315, 0.261, 6.24], [7.692, 7.142, 3.36], [9.918, 8.113, 5.7], [6.212, 0.644, 0.645], [5.12, 5.463, 1.775], [3.266, 2.325, 7.583], [4.238, 4.698, 7.259], [2.696, 9.506, 10.637], [3.966, 0.649, 9.497], [7.136, 0.481, 9.268], [6.862, 4.024, 6.818], [6.161, 8.659, 5.006], [4.005, 9.464, 5.449], [7.752, 6.873, 6.022]], "Ta": [[3.523, 6.354, 2.782], [8.259, 5.107, 6.21], [2.686, 0.525, 8.052], [6.66, 2.011, 10.46], [3.77, 3.811, 0.75], [6.443, 9.919, 0.924], [5.321, 2.126, 3.598], [0.309, 7.21, 1.53], [0.944, 1.447, 11.0], [7.501, 0.021, 7.478], [2.48, 9.776, 1.531], [2.953, 5.744, 5.726], [9.867, 10.156, 1.591], [3.916, 5.976, 8.74], [6.778, 6.439, 1.867], [8.065, 8.422, 4.75], [5.285, 2.923, 7.145], [9.763, 7.279, 10.041], [10.665, 9.379, 6.991], [4.978, 9.51, 3.706], [9.582, 4.116, 0.559]]}}, "structure_relaxed_by_dft": {"cubic_cell_side_angstrom": 11.085, "positions_angstrom": {"Al": [[4.182, 10.025, 9.655], [2.323, 10.049, 5.078], [10.145, 1.593, 6.353], [1.639, 8.518, 9.432], [1.797, 3.346, 7.097], [6.55, 8.265, 9.124], [0.527, 7.451, 4.819], [8.687, 2.97, 3.643], [0.215, 5.797, 7.571], [4.832, 8.719, 6.708], [9.3, 11.061, 4.391]], "O": [[10.509, 10.949, 5.839], [8.201, 8.026, 9.528], [8.168, 2.859, 10.807], [7.955, 10.352, 5.437], [10.685, 0.083, 0.213], [2.349, 7.615, 1.631], [10.838, 2.898, 10.877], [7.942, 5.261, 1.182], [4.024, 7.087, 6.799], [7.048, 2.507, 3.175], [1.236, 0.981, 9.133], [6.688, 9.655, 2.848], [1.033, 9.644, 8.19], [2.431, 2.679, 0.054], [2.543, 4.996, 1.815], [4.446, 9.79, 1.575], [6.664, 7.803, 0.746], [9.251, 9.351, 3.508], [8.7, 1.371, 7.316], [1.981, 0.409, 1.141], [5.438, 3.108, 0.36], [3.83, 4.943, 10.27], [2.264, 4.041, 5.556], [5.612, 6.8, 9.03], [9.783, 5.005, 7.131], [0.396, 2.405, 6.954], [4.933, 2.885, 5.2], [9.318, 1.805, 4.79], [9.372, 5.433, 9.986], [8.516, 4.488, 4.538], [9.583, 3.38, 2.211], [3.737, 9.741, 7.951], [10.917, 5.484, 0.911], [0.569, 9.297, 1.85], [1.606, 4.826, 8.07], [2.787, 9.936, 3.371], [4.219, 5.42, 4.335], [5.655, 9.355, 10.225], [8.248, 10.071, 0.594], [10.702, 7.361, 8.292], [4.886, 7.665, 2.874], [9.114, 9.861, 7.831], [9.688, 7.915, 0.907], [9.703, 0.488, 2.701], [1.02, 9.009, 5.439], [10.974, 6.97, 3.284], [5.037, 0.318, 3.867], [1.015, 6.389, 6.126], [0.542, 7.817, 10.59], [2.319, 6.937, 4.221], [5.929, 1.069, 6.883], [6.33, 9.213, 7.636], [3.97, 2.761, 2.444], [5.78, 2.791, 8.932], [2.69, 7.234, 9.021], [2.32, 0.305, 6.139], [7.61, 7.1, 3.411], [9.86, 8.055, 5.669], [6.134, 0.614, 0.708], [5.051, 5.402, 1.758], [3.25, 2.297, 7.545], [4.204, 4.671, 7.257], [2.731, 9.455, 10.547], [3.942, 0.635, 9.444], [7.086, 0.455, 9.267], [6.824, 3.998, 6.855], [6.046, 8.647, 5.101], [3.889, 9.366, 5.379], [7.669, 6.897, 6.064]], "Ta": [[3.507, 6.316, 2.782], [8.183, 5.117, 6.216], [2.683, 0.461, 7.973], [6.582, 1.973, 10.466], [3.707, 3.814, 0.764], [6.424, 9.841, 0.957], [5.282, 2.131, 3.57], [0.362, 7.16, 1.517], [0.92, 1.444, 10.897], [7.462, 0.018, 7.474], [2.475, 9.739, 1.458], [2.967, 5.735, 5.736], [9.856, 10.105, 1.59], [3.983, 5.974, 8.717], [6.706, 6.405, 1.902], [7.989, 8.415, 4.761], [5.239, 2.888, 7.141], [9.749, 7.219, 10.048], [10.638, 9.326, 6.955], [4.893, 9.477, 3.683], [9.498, 4.094, 0.525]]}}, "run_times": ["melt and quench on the learned potential PET-MAD-S 1.6, 4 runs (100 to 101 atoms): 3,016 to 3,849 s each on 4 vCPUs (Intel Xeon).", "r²SCAN+rVV10 relaxation in VASP, 6 runs (100 to 101 atoms): 355 to 1,290 s each on 16 vCPUs (AMD EPYC, Intel Xeon).", "r²SCAN response to a field in VASP, 4 runs (100 to 101 atoms): 854 to 2,038 s each on 16 vCPUs (AMD EPYC, Intel Xeon).", "r²SCAN+rVV10 force constants in VASP, 4 runs (100 to 101 atoms): 520 to 728 s each on 16 vCPUs (AMD EPYC).", "r²SCAN+rVV10 elastic constants in VASP, 5 runs (100 to 101 atoms): 841 to 1,160 s each on 16 vCPUs (AMD EPYC, Intel Xeon).", "HSE06 levels in VASP, 4 runs (100 to 101 atoms): 150 to 241 s each on 16 vCPUs (AMD EPYC, Intel Xeon).", "r²SCAN optical spectrum in VASP, 4 runs (100 to 101 atoms): 477 to 1,063 s each on 16 vCPUs (AMD EPYC, Intel Xeon).", "r²SCAN response to a field in VASP (again, by damped steps, as the Born charges had missed their sum rule) (100 atoms): 4,530 s on 16 vCPUs (AMD EPYC).", "melt and quench on the learned potential PET-MAD-S 1.6 (with VASP's single points, to correct its pressure), 2 runs (100 to 101 atoms): 3,043 to 3,087 s each on 4 vCPUs (Intel Xeon).", "r²SCAN+rVV10 elastic constants in VASP, with no result: 868 s on 16 vCPUs (AMD EPYC)."]}